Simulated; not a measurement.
{"formula": "Y3RuIn5", "space_group": "P-62m", "property": "relaxed structure and formation energy", "method": {"name": "r²SCAN", "program": "dft", "known_error": "On alloys and other crystals with few anions or none in our tests, it missed measured formation enthalpies by 0.05 eV per atom and volumes by 1.5% on average. Its competing phases and elements may have used any of our builds. Put on one zero, their energies agreed within 0.13 meV per atom in nine of ten, but about one magnetic run in fifty ended in another state."}, "notes": ["A learned potential took the relaxation's first steps, and DFT finished it. No distortion of lower symmetry was looked for, except any that an order of spins or orbitals brings, so the crystal may be unstable against one.", "The hull is built from a list of measured and predicted phases of these elements, in the same method. Most of those were relaxed by a learned potential and then loosely by DFT, which in a few left the potential's cell as it was.", "In our tests the cohesive energies of 22 transition metals missed by 0.4 eV per atom on average, and a compound carries its elements' errors in proportion.", "The states at the Fermi level are averaged over about 0.1 eV.", "A label such as In1 counts that element's sites, in the structure's order.", "The formation energy is relative to hcp Y (ferromagnetic in r²SCAN, unlike the real metal; the moments lower that metal by about 40 meV per Y atom), hcp Ru and tetragonal In.", "Our list of phases has no other structure of this formula, so none was compared."], "values": {"formation_energy_eV_per_atom": -0.573, "energy_above_hull_meV_per_atom": 0, "cohesive_energy_eV_per_atom": 3.98, "band_gap_eV": 0.0, "states_at_fermi_level_per_eV_per_atom": 0.5, "unenhanced_sommerfeld_coefficient_mJ_per_K2_per_mol_of_atoms": 1.18, "density_g_per_cm3": 7.22, "volume_Å3_per_atom": 24.08, "magnetic_order": "none", "dimensions_of_bonding": 3, "is_polar": false, "nearest_neighbours_Å": {"Ru–In": 2.86, "Y–Ru": 2.9, "In–In": 2.91}, "neighbours": {"Y": "1 Ru at 2.90 Å and 10 In (4 at 3.23, 4 at 3.39 and 2 at 3.59 Å)", "Ru": "6 In at 2.86 Å and 3 Y at 2.90 Å", "In1": "3 In at 2.91 Å and 6 Y at 3.23 Å", "In2": "2 Ru at 2.86 Å, 4 In (2 at 2.91 and 2 at 3.04 Å) and 6 Y (4 at 3.39 and 2 at 3.59 Å) [distorted cuboctahedron]"}, "shortest_distances_of_other_pairs_Å": {"Y–Y": 3.98}, "lowest_mixture_of_other_formulas": [{"formula": "Y3In5", "space_group": "Pnma", "share_of_atoms": 0.889, "formation_energy_eV_per_atom": -0.621, "structure_is_from": "the Materials Project"}, {"formula": "Ru", "share_of_atoms": 0.111}], "energy_above_that_mixture_meV_per_atom": -20}, "structure": {"cell": {"a": 7.437, "c": 4.525}, "sites": [["Y", "3f", 0.3897, 0, 0], ["Ru", "1a", 0, 0, 0], ["In", "2d", "1/3", "2/3", 0.5], ["In", "3g", 0.7642, 0, 0.5]], "relaxed_in": "r²SCAN", "before_relaxation": {"source": "a guess, made by putting other elements into another crystal's structure, and relaxing or resizing it with learned potentials", "space_group": "P-62m", "cell": {"a": 7.5, "c": 4.454}, "sites": [["Y", "3f", 0.39, 0, 0], ["Ru", "1a", 0, 0, 0], ["In", "2d", "1/3", "2/3", 0.5], ["In", "3g", 0.7642, 0, 0.5]]}}, "notes_on_the_results": {"notes": ["The relaxed crystal is itself among the listed phases, one built by analogy with a form of Y₃IrIn₅.", "No lower state came from starting with parallel or opposed spins."]}, "run_times": {"relaxation_and_ground_state": ["The learned potential PET-MAD, first guess at the structure, which DFT may not use (9 atoms): 17 s on 4 vCPUs (Intel Xeon).", "r²SCAN single point, 8 runs: from 7 s (9 atoms, 200 k-points, light settings) to 37 s (18 atoms, 100 k-points, spin-polarised, light settings) on 4 vCPUs (AMD EPYC), summing to 2.5 min.", "r²SCAN single point, 2 runs (18 atoms, 144 k-points, spin-polarised, light settings): 24 to 26 s each on 16 vCPUs (AMD EPYC).", "r²SCAN relaxation (9 atoms, 225 k-points, 5 steps): 19 s on 4 vCPUs (AMD EPYC).", "r²SCAN relaxation (9 atoms, 539 k-points, 4 steps): 12 s on 16 vCPUs (AMD EPYC).", "r²SCAN single point with band energies (9 atoms, 243 k-points, bands at 116 k-points): 11 s on 16 vCPUs (AMD EPYC).", "Together these used 32 vCPU-minutes."]}}